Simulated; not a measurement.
{"formula": "LaRh2IrGa4", "space_group": "R-3m", "property": "Bader charges", "method": {"name": "r²SCAN, with Bader's analysis of the density", "program": "our DFT code", "known_error": "In our tests on over 100 crystals, our DFT code's and VASP's mean charges of an element differed by 0.01 e in the median, and by about 0.3 e at most, in perchlorates, where our DFT code's match a calculation with all the electrons."}, "notes": ["Sites are numbered by element in the order of the structure's list, and are given only where an element's atoms differ by 0.05 e or more.", "A Bader charge is not an oxidation state: in a salt it's usually smaller, and in an alloy it also counts how the atoms share the space.", "Our own script averages the atoms' charges, and gives any maximum of the density on a bond between two like atoms of a non-metal or metalloid to those atoms.", "Electrons between the atoms, as in an electride, count as an atom's unless the density has a maximum there.", "The values leave out spin–orbit coupling."], "values": {"mean_charges_e": {"La": 1.48, "Rh": -0.85, "Ir": -0.99, "Ga": 0.3}, "charges_of_unlike_sites_e": {"Ga1": 0.67, "Ga2": -0.06}, "mean_basin_volumes_Å3": {"La": 23.6, "Rh": 19.7, "Ir": 18.2, "Ga": 14.5}}, "structure": {"cell": {"a": 4.222, "c": 27.056}, "sites": [["La", "3a", 0, 0, 0], ["Rh", "6c", 0, 0, 0.2308], ["Ir", "3b", 0, 0, 0.5], ["Ga", "6c", 0, 0, 0.1325], ["Ga", "6c", 0, 0, 0.4053]], "relaxed_in": "r²SCAN", "starting_structure": "a calculated one from the Alexandria database"}, "ground_state": {"method": "r²SCAN", "program": "our DFT code", "energy_above_hull_meV_per_atom": 96, "magnetic_order": "none"}, "run_times": {"this_property": ["Our DFT code, r²SCAN single point with Bader charges (8 atoms, 722 k-points): 56 s on 4 vCPUs (Intel Xeon)."]}}